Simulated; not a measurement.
{"formula": "CaSnO3", "space_group": "R-3", "property": "point defect", "of": {"defect": "interstitial H"}, "method": {"name": "DD-RSH-CAM supercell at one k-point, with the atoms held where r²SCAN left them after a search in PBEsol, and corrected for its size", "program": "VASP 6.6.1, with our DFT code for the band gap and the permittivities, and pydefect 0.10.1 for the correction", "known_error": "This sort of defect wasn't checked systematically, but donors' levels deeper than 0.1 eV were 0.4 eV from measured ones on average, and anion vacancies' 0.2 eV."}, "notes": ["Charges from +1 to −1 were calculated, in a supercell of 60 atoms whose images lie 9.8 Å apart. There, at one mean-value k-point, away from Γ, VASP relaxed ten defect structures with PBEsol, and then, with r²SCAN, the best at each charge that the defect held. A relaxation stops, often at its first step in the second functional, once it is predicted to gain under 4 meV more in the first or 8 meV in the second, and that gain is counted. One that runs out of steps may have up to 50 meV left. The size correction (after Kumagai and Oba) uses a static permittivity of 10.1.", "VASP then ran DD-RSH-CAM on four of the defect's structures and on the perfect cell, with the atoms held. Those are the states that were stable in r²SCAN or might become so, and the hybrid hasn't tested any other charge. The valence-band top is the perfect cell's highest level, moved by r²SCAN's step from its k-point to the true top, and the gap of 6.3 eV is DD-RSH-CAM's by our DFT code. These values leave out spin–orbit coupling, which hardly changes the ground state's gap. DD-RSH-CAM's share of exact exchange falls from 100% at short range to 28% at long range, which is the inverse of the crystal's electronic permittivity, and is half way between at 0.3 Å.", "Only its likeliest places were calculated, so a lower one may have been missed. Only the nearest neighbours are listed, so longer bonds may be left out.", "In our tests on nine oxides of Zn, Cd or main-group metals, DD-RSH-CAM's gap was always wider than the measured one, by 0.7 eV on average. So this gap may be too wide, and levels may lie nearer one edge or both than is given.", "The remaining notes are on the crystal's structure and ground state.", "A real form can lie above another if it is made at high pressure or temperature. DFT can also misrank two forms, as r²SCAN puts rutile above anatase, and hcp Co above bcc.", "The gap in r²SCAN is typically 20 to 30% too narrow, by our tests."], "caution": "Some of these results are doubtful; see the notes after them.", "structure": {"cell": {"a": 5.502, "c": 15.3}, "sites": [["Ca", "6c", 0, 0, 0.1376], ["Sn", "6c", 0, 0, 0.3456], ["O", "18f", 0.0195, 0.3885, 0.924]], "relaxed_in": "r²SCAN", "starting_structure": "a measured one from the Crystallography Open Database"}, "values": {"host_band_gap_eV": 6.32, "stable_charges": [1, -1], "further_charges_may_be_stable": true, "transition_levels": [{"charges": "+1/-1", "above_valence_band_eV": 5.8, "below_conduction_band_eV": 0.53}]}, "ground_state": {"method": "r²SCAN", "program": "our DFT code", "energy_above_hull_meV_per_atom": 13, "magnetic_order": "none"}, "notes_on_the_results": {"notes": ["As the Fermi level rises through the gap, the defect's charge goes from +1 to −1. (+1/−1) lies 5.80 eV above the valence-band top and 0.53 eV below the conduction-band bottom. It takes more than one electron at once (negative U), and there the charge 0 lies 0.19 eV higher.", "Counting from the valence-band top, the study from r²SCAN's energies, in HSE06's gap of 4.8 eV, has (+1/0) at 4.20 eV. That puts (+1/0) 0.60 eV below HSE06's conduction-band bottom. That study's energy at a charge of 0 isn't plain r²SCAN's, whose self-interaction tends to spread a carrier. The trapped electron's energy is taken from its orbital, as calculated in the same structure without that carrier. Not all of that study's levels are settled.", "At a charge of +1, it has 1 O at 0.99 Å. At a charge of −1, it has 1 Sn at 1.73 Å.", "With self-interaction taken out, the study in r²SCAN traps an electron 0.60 eV from the conduction-band bottom, at a charge of 0. Methods can differ by half an eV or more on such a carrier, even on one structure.", "No starting structure put a second electron into the first one's distortion, so a state with two may lie lower than any here, which would deepen its level or add one.", "The remaining notes are on the crystal's structure and ground state.", "The crystal lies 13 meV per atom above another structure of this formula, a measured one (COD 9015404) in space group Pnma."]}, "run_times": {"this_property": ["Our DFT code, r²SCAN DFPT permittivity and Born charges with their ground state (10 atoms, 4×4×4 k-mesh, further k-points of its own for the field's response): 8 s on 16 vCPUs (AMD EPYC).", "Our DFT code, RPA@r²SCAN dielectric matrix at one q-point with its ground state (10 atoms, 4 k-points, 1,200 empty bands, 150 eV screening cutoff): 9 s on 16 vCPUs (AMD EPYC).", "Our DFT code, DD-RSH-CAM single point (10 atoms, 50 k-points): 20 s on 16 vCPUs (AMD EPYC).", "Our DFT code, DD-RSH-CAM's screened stand-in single point with band energies (10 atoms, 50 k-points, bands at 2 k-points): 29 s on 16 vCPUs (AMD EPYC).", "Our DFT code, HSE06 single point with band energies (10 atoms, 50 k-points, bands at 2 k-points): 24 s on 16 vCPUs (AMD EPYC).", "Our DFT code, r²SCAN single point with band energies (10 atoms, 196 k-points, bands at 4 k-points): 8 s on 4 vCPUs (AMD EPYC).", "Our DFT code, r²SCAN DFPT Γ-point phonons, permittivity and Born charges with their ground state (10 atoms, 4×4×4 k-mesh, further k-points of its own for the field's response): 13 s on 16 vCPUs (AMD EPYC).", "pydefect, finite-size charge corrections, 19 runs: 1 to 3 s each on 4 vCPUs (AMD EPYC), summing to 38 s.", "Its runs, timed or not, include those on the perfect crystal, and the semilocal search for the defect's structures."]}}